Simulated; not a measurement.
{"formula": "Ba2MnZrS5", "space_group": "Cmc2_1", "property": "band gap", "method": {"name": "HSE06, without phonons or spin–orbit coupling", "program": "dft", "known_error": "In our tests on eight chalcogenides of divalent manganese, HSE06 missed the measured gap by 0.3 eV on average, and was about 1 eV too narrow in the one oxide."}, "notes": ["Whether the gap is direct is judged in the zone of the magnetic cell, which is twice as large as the crystal's primitive cell and folds its bands.", "The remaining notes are on the crystal's structure and ground state.", "r²SCAN+rVV10 can choose the wrong magnetic order, or give one to a crystal that really has none."], "structure": {"cell": {"a": 4.003, "b": 17.737, "c": 12.677}, "sites": [["Ba", "4a", 0, 0.1101, 0], ["Ba", "4a", 0, 0.1279, 0.3745], ["Mn", "4a", 0, 0.4409, 0.2395], ["Zr", "4a", 0, 0.2081, 0.6681], ["S", "4a", 0, 0.0614, 0.6382], ["S", "4a", 0, 0.2867, 0.0357], ["S", "4a", 0, 0.3079, 0.3062], ["S", "4a", 0, 0.3472, 0.6835], ["S", "4a", 0, 0.5004, 0.4025]], "relaxed_in": "r²SCAN+rVV10", "starting_structure": "a calculated one from the Alexandria database"}, "values": {"band_gap_eV": 1.67, "gap_type": "indirect", "least_direct_gap_eV": 1.75}, "ground_state": {"method": "r²SCAN+rVV10", "program": "dft", "energy_above_hull_meV_per_atom": 30, "band_gap_eV": 0.93, "magnetic_order": "antiferromagnetic"}, "run_times": {"this_property": ["HSE06 single point with band energies (36 atoms, 8 k-points, bands at 4 k-points, spin-polarised): 2.4 min on 32 vCPUs (AMD EPYC)."]}}